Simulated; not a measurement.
{"formula": "CsCO2N5", "space_group": "C2/c", "property": "spin–orbit splittings at the band edges", "method": {"name": "r²SCAN with spin–orbit coupling", "program": "dft", "known_error": "In our tests on 11 semiconductors with no atom heavier than tellurium, r²SCAN's split-off energies were typically 5% under the measured ones (in Carrier and Wei, arXiv:cond-mat/0403409), while its gaps are usually too narrow, and its spin splittings have had only one test against measurement (Sakano et al., arXiv:1205.3005)."}, "notes": ["The bands, and so the gap, were made self-consistent with spin–orbit coupling, with no atom moved.", "The crystal has an inversion, which with time reversal keeps every level twofold, so no band's spins are split.", "Coordinates of k are in the reciprocal axes of the conventional cell.", "The remaining notes are on the crystal's structure and ground state.", "The gap in r²SCAN is typically 20 to 30% too narrow, by our tests."], "structure": {"cell": {"a": 16.128, "b": 4.892, "c": 14.894, "beta": 105.41}, "sites": [["Cs", "8f", 0.1164, 0.0553, 0.3916], ["C", "8f", 0.1352, 0.3239, 0.1341], ["O", "8f", 0.1946, 0.0403, 0.7231], ["O", "8f", 0.245, 0.072, 0.107], ["N", "8f", 0.0355, 0.4104, 0.6388], ["N", "8f", 0.0691, 0.3326, 0.57], ["N", "8f", 0.0767, 0.3715, 0.1807], ["N", "8f", 0.1326, 0.501, 0.0655], ["N", "8f", 0.1953, 0.1044, 0.1564]], "relaxed_in": "r²SCAN", "starting_structure": "a measured one from the Crystallography Open Database"}, "values": {"r²SCAN_gap_without_the_coupling_eV": 3.16, "r²SCAN_gap_with_the_coupling_eV": 3.15, "valence_top_at": "near k = (0.63, 0.37, 0.29)", "conduction_bottom_at": "near k = (0, 0.33, 0)", "valence_spin_splitting_meV": 0, "valence_spin_splitting_coefficient_α_eV_Å": 0, "conduction_spin_splitting_meV": 0, "conduction_spin_splitting_coefficient_α_eV_Å": 0}, "ground_state": {"method": "r²SCAN", "program": "dft", "energy_above_hull_meV_per_atom": 614, "magnetic_order": "none"}, "notes_on_the_results": {"notes": ["Without the coupling, neither edge is a threefold level that lies clear of the other bands, so no split-off energy is given."]}, "run_times": {"this_property": ["r²SCAN+SOC single point with band energies (36 atoms, 25 k-points, with a search for the band edges over many further k-points): 24 s on 16 vCPUs (AMD EPYC)."]}}